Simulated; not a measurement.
{"what": "Modifying a surface, as before an etch: N replaced by 3 Cl, on bare VN(100)", "coverage": "4 exchanges in the cell, which is 6.0 per nm², or 1/2 for each (1×1) cell of the unreconstructed face", "series": "The coverage changes, through 1, 2 and 4 in the cell.", "method": "Plane-wave PAW DFT in our DFT code, with a smooth cutoff centred on 570 eV, a shifted 4×4 mesh, a dipole correction, and Gaussian smearing of 0.2 eV, extrapolated to zero. Slabs and gases were relaxed in r²SCAN+rVV10. RPBE and rev-vdW-DF2 are single points on the r²SCAN+rVV10 structures and lattice, and of those only rev-vdW-DF2 has dispersion. The cell keeps the untreated lattice, so a modified layer can be strained. Energies have no zero-point, thermal or spin–orbit terms, and none is a barrier. Each slab's energy had a search for lower electronic states, spin-polarised ones included. Each gas is the lowest of a few shapes, in each functional's own lowest spin, which needn't be the measured ground state.", "starting_surface": "V₃₂N₃₂, over 67.0 Å². The slab was cut from the bulk crystal, with 4 atomic layers. The lowest 2 are held at the bulk's places.", "search": "Basin hopping with short anneals, on the learned potentials PET-MAD-XS and PET-MAD-S (1.6), which have no spin, tried 14,165 structures, with the added atoms on the surface, in its bonds and beneath it. From the lowest, 400 more were tried on another learned potential. The lowest structures on like materials, at a neighbouring coverage (after a further search) and with other added elements were also tried here, first on a learned potential. The surface's own atoms could move, but none was added or lost beyond the exchange, which fixes only the net composition. A structure didn't count if a molecule had come off, if two like added atoms had bonded, if one lay among the held atoms, or if it stood over 6 Å above the starting top. DFT calculated 20 of them and relaxed 5, with PET-MAD-S choosing the optimiser's steps. The lowest in this cell needn't be the real surface's form, nor one that it can reach.", "known_errors": "This surface's values haven't been checked against measurements. On elemental metals, r²SCAN+rVV10 overbound 14 measured adatoms by a mean 12% of their bonds (0.41 eV), and RPBE erred by 5%. Against nine measured enthalpies of reactions among main-group gases, the bare electronic energies were off by a mean 2% (0.16 eV) in r²SCAN+rVV10, 8% in RPBE, 5% in rev-vdW-DF2 and 2% in HSE06. Against four of tungsten's fluorides, which also lack spin–orbit coupling, r²SCAN+rVV10 overbound by a mean 7% (0.9 eV). Removal energies haven't been checked against measurements, and aren't etch rates. They can jump by several eV between coverages, with how well the hole heals. Of about 1,600 whose remaining atoms another calculation also reached, a fifth were over 10% lower with the rest in its lowest known form. RPBE's removal energies can be far below the others'. In one test each on Si, TiN and HfO₂, relaxing the slabs in RPBE at its own volume raised them by 1, 5 and 19% (up to 0.65 eV), which closed under a fifth of that difference. A second search, twice as hard and from another seed, ended over 0.05 eV a cell above or below the first in 3 of 78 plain overlayers, and in 33 of 76 rebuilt layers. Those 33 differed by a median 3% of the mean reaction energy (0.04 eV), and four by over 10%. On the same structures and one k-point, VASP differed from our DFT code by a mean 0.7% in both 173 reaction energies (0.01 eV) and 100 removal energies (0.03 eV). Lower structures can still have been missed. A rebuilt layer's shift of levels depends on the structure that its search ended in, which all the methods share. In 76 such layers a second search moved it by a mean 22% (0.24 eV) in r²SCAN+rVV10, and by up to 2 eV, with a change of sign. It moved 78 plain overlayers' shifts by a mean 4%, and seven of those by 0.05 to 0.5 eV. ", "doubts": ["Some of these results are doubtful; see the notes after them."], "lowest_structure_in_r²SCAN+rVV10": "Back bonds broken in the cell, besides those of the atoms that were exchanged: 7. Added atoms that lie beneath a neighbour: 5. Atoms other than H, N, O, S and halogens that lie over 1.2 Å from the starting places that they best match: 4 V (up to 6.3 Å; 4 lifted by over 1.5 Å, and at most 3.9). New bonds among the surface's own atoms: 2 V–N.", "reaction_energies_eV (negative is downhill)": [{"reaction": "N(surface) + 3 HCl(g) → 3 Cl(surface) + NH₃(g)", "mean_from_the_starting_surface": {"r²SCAN+rVV10": -2.36, "RPBE": -0.69, "rev-vdW-DF2": -1.4}, "methods_on_its_sign": "they agree", "mean_from_2_to_4_in_the_cell": {"r²SCAN+rVV10": -1.66, "RPBE": 0.06, "rev-vdW-DF2": -0.47}}, {"reaction": "N(surface) + 3/2 Cl₂(g) → 3 Cl(surface) + 1/2 N₂(g)", "mean_from_the_starting_surface": {"r²SCAN+rVV10": -4.25, "RPBE": -2.6, "rev-vdW-DF2": -3.14}, "methods_on_its_sign": "they agree"}], "taking_off_an_atom": {"about": "The energy to take one atom of the surface into the gas, alone or with ligands from within 5 Å. PET-MAD-S ranked up to 12 unlike atoms that have enough within that reach, mostly with only their own and the nearest others, and DFT relaxed what the easiest of those left behind. That had no further search, so each value is an upper bound on its reaction's energy in this cell. A lone atom was taken from a modified site. Bonds and moves are net changes, since a like atom can drop into the hole. Only these products were tried.", "from_this_surface": [{"leaves_as": "VCl(g)", "its_unpaired_electrons_in_r²SCAN+rVV10": 4, "energy_eV": {"r²SCAN+rVV10": 5.35, "RPBE": 3.9, "rev-vdW-DF2": 4.9}, "methods_on_the_sign": "they agree", "bonds_cut": {"V–Cl": 4, "V–N": 1}, "its_ligands": "It had 1 of its 1 ligand already.", "atoms_tried": 5, "largest_move_of_the_rest_Å": 0.37, "doubts": ["Some of these results are doubtful; see the notes after them."], "notes_on_the_results": {"doubts": ["In r²SCAN+rVV10 the program warned of: unconfirmed state.", "In RPBE the program warned of: unconfirmed state.", "In rev-vdW-DF2 the program warned of: unconfirmed state."]}}, {"leaves_as": "VCl₄(g)", "its_unpaired_electrons_in_r²SCAN+rVV10": 1, "energy_eV": {"r²SCAN+rVV10": 3.61, "RPBE": 0.57, "rev-vdW-DF2": 2.12}, "methods_on_the_sign": "they agree", "bonds_cut": {"V–Cl": 6, "V–N": 1}, "net_bonds_gained_by_the_rest": {"V–N": 1, "V–Cl": -2}, "its_ligands": "It had 4 of its 4 ligands, but by the net change it left 1 of those behind, and took 1 from other atoms.", "atoms_tried": 5, "largest_move_of_the_rest_Å": 1.57, "doubts": ["Some of these results are doubtful; see the notes after them."], "notes_on_the_results": {"doubts": ["In r²SCAN+rVV10 the program warned of: unconfirmed state.", "In RPBE the program warned of: unfinished search."]}}], "from_the_starting_surface": [{"leaves_as": "V(g)", "its_unpaired_electrons_in_r²SCAN+rVV10": 5, "energy_eV": {"r²SCAN+rVV10": 7.63, "RPBE": 6.79, "rev-vdW-DF2": 8.02}, "methods_on_the_sign": "they agree", "bonds_cut": {"V–N": 5}, "atoms_tried": 1, "largest_move_of_the_rest_Å": 0.19, "doubts": ["Some of these results are doubtful; see the notes after them."], "with_the_rest_in_its_lowest_known_form": {"about": "Another calculation reached a lower structure of the remaining atoms, by taking VBr₄ off the surface with added Br (4 in the cell). Getting there from this one may take several hops, which weren't calculated, or only another order of the spins.", "energy_eV": {"r²SCAN+rVV10": 7.47, "RPBE": 6.84, "rev-vdW-DF2": 8.05}, "doubts": ["Some of these results are doubtful; see the notes after them."], "notes_on_the_results": {"doubts": ["It's magnetic in r²SCAN+rVV10 (34.9 μB over all atoms) but hardly or not at all in rev-vdW-DF2, so that may be r²SCAN's known excess of magnetism.", "In r²SCAN+rVV10 the program warned of: unconfirmed state.", "In RPBE the program warned of: unconfirmed state.", "In rev-vdW-DF2 the program warned of: unconfirmed state."]}}, "notes_on_the_results": {"doubts": ["It's magnetic in r²SCAN+rVV10 (34.2 μB over all atoms) but hardly or not at all in rev-vdW-DF2, so that may be r²SCAN's known excess of magnetism.", "In r²SCAN+rVV10 the program warned of: unconfirmed state.", "In RPBE the program warned of: unconfirmed state.", "In rev-vdW-DF2 the program warned of: unconfirmed state."]}}]}, "the_modified_layer": {"about": "All in r²SCAN+rVV10, as means over each group. For the surface's own atoms, two numbers are the values before and after the modification. Bonds are judged by distance. A back bond joins two of the starting surface's atoms, other than H and terminal groups, and counts as broken once it's 25% longer or another atom has gone into it. ICOHP (more negative for a stronger covalent bond, and not a bond energy) and the bond order ICOBI come from our DFT code's own, still provisional projection, and compare only between bonds of the same elements. Bader's charges are left out where their basins are in doubt. Löwdin's depend on the projection, and show only trends.", "added_atoms": [{"atoms": "3 Cl, bonded to 3 V, with at least one of those over 0.6 Å above it", "height_over_those_Å": 0.51, "Bader_charge_e": -0.64, "Löwdin_charge_e": -0.26, "Cl–V": {"length_Å": 2.442, "range_Å": [2.35, 2.53], "ICOHP_eV": -2.22, "ICOBI": 0.34}}, {"atoms": "3 Cl, bonded to 2 V", "height_over_those_Å": 1.09, "Bader_charge_e": -0.59, "Löwdin_charge_e": -0.29, "Cl–V": {"length_Å": 2.341, "range_Å": [2.29, 2.38], "ICOHP_eV": -2.89, "ICOBI": 0.47}}, {"atoms": "2 Cl, bonded to 3 V", "height_over_those_Å": 1.43, "Bader_charge_e": -0.64, "Löwdin_charge_e": -0.31, "Cl–V": {"length_Å": 2.488, "range_Å": [2.38, 2.62], "ICOHP_eV": -2.04, "ICOBI": 0.33}}, {"atoms": "2 Cl, bonded to 2 V, with at least one of those over 0.6 Å above it", "height_over_those_Å": 0.18, "Bader_charge_e": -0.61, "Löwdin_charge_e": -0.34, "Cl–V": {"length_Å": 2.387, "ICOHP_eV": -2.7, "ICOBI": 0.46}}, {"atoms": "1 Cl, bonded to 1 V", "height_over_those_Å": 1.38, "Bader_charge_e": -0.6, "Löwdin_charge_e": -0.41, "Cl–V": {"length_Å": 2.245, "ICOHP_eV": -3.96, "ICOBI": 0.75}}, {"atoms": "1 Cl, bonded to 4 V", "height_over_those_Å": 0.87, "Bader_charge_e": -0.68, "Löwdin_charge_e": -0.21, "Cl–V": {"length_Å": 2.447, "range_Å": [2.35, 2.51], "ICOHP_eV": -2.02, "ICOBI": 0.27}}], "lowest_and_highest_added_atom_over_the_starting_top_Å": [0.08, 4.93], "mean_distance_to_the_nearest_like_added_atom_Å": {"Cl": 3.06}, "the_surface's_atoms": [{"atoms": "5 V, bonded to 1 Cl of the added atoms", "rise_Å": 0.02, "Bader_charge_e": [1.64, 1.67], "change_of_Löwdin_charge_e": 0.03, "size_of_the_Hirshfeld_moment_μB": [1.11, 1.26], "back_bonds_an_atom": {"before": 5.8, "kept": 5.0, "broken": 0.2, "lost_in_the_exchange": 0.6}, "kept_back_bonds": {"to": "N", "length_Å": [2.06, 2.064], "ICOHP_eV": [-3.16, -3.2], "ICOBI": [0.445, 0.462]}}, {"atoms": "1 V, bonded to 2 Cl of the added atoms", "rise_Å": 0.05, "Bader_charge_e": [1.68, 1.69], "change_of_Löwdin_charge_e": -0.11, "size_of_the_Hirshfeld_moment_μB": [1.23, 0], "back_bonds_an_atom": {"before": 5.0, "kept": 3.0, "lost_in_the_exchange": 2.0}, "kept_back_bonds": {"to": "N", "length_Å": [2.037, 1.858], "ICOHP_eV": [-3.38, -5.24], "ICOBI": [0.535, 0.875]}}, {"atoms": "2 V, bonded to 3 Cl of the added atoms", "rise_Å": 0.17, "Bader_charge_e": [1.71, 1.59], "change_of_Löwdin_charge_e": -0.14, "size_of_the_Hirshfeld_moment_μB": [0.89, 1.21], "back_bonds_an_atom": {"before": 5.0, "kept": 3.0, "lost_in_the_exchange": 2.0}, "kept_back_bonds": {"to": "N", "length_Å": [2.011, 2.004], "ICOHP_eV": [-3.69, -3.81], "ICOBI": [0.607, 0.591]}}, {"atoms": "3 lifted V, bonded to 4 Cl of the added atoms", "rise_Å": 2.64, "Bader_charge_e": [1.7, 1.59], "change_of_Löwdin_charge_e": -0.06, "size_of_the_Hirshfeld_moment_μB": [1.0, 1.84], "back_bonds_an_atom": {"before": 5.0, "kept": 1.3, "broken": 1.0, "lost_in_the_exchange": 2.7, "new": {"N": 0.3}}, "kept_back_bonds": {"to": "N", "length_Å": [2.056, 2.047], "ICOHP_eV": [-3.39, -3.26], "ICOBI": [0.534, 0.508]}}, {"atoms": "1 lifted V, bonded to 5 Cl of the added atoms", "rise_Å": 3.76, "Bader_charge_e": [1.71, 1.67], "change_of_Löwdin_charge_e": 0.01, "size_of_the_Hirshfeld_moment_μB": [0.84, 1.95], "back_bonds_an_atom": {"before": 5.0, "kept": 0.0, "broken": 3.0, "lost_in_the_exchange": 2.0, "new": {"N": 1.0}}}], "broken_back_bonds_in_the_cell": 7, "the_cell's_net_and_summed_absolute_moments_μB": {"before": [5.45, 36.8], "after": [3.01, 40.0]}}, "levels_eV": {"work_function_before_and_after": {"r²SCAN+rVV10": [3.64, 5.77], "RPBE": [3.5, 5.43], "rev-vdW-DF2": [4.04, 5.64]}, "its_change": {"r²SCAN+rVV10": 2.13, "RPBE": 1.93, "rev-vdW-DF2": 1.6}}, "other_structures": {"others_that_r²SCAN+rVV10_relaxed_to_within_0.01_to_0.2_eV_a_cell": 0}, "structure": {"about": "Relaxed in r²SCAN+rVV10, in Cartesian Å, and without its 32 deepest atoms.", "cell": [[8.183, 0.0, 0.0], [0.0, 8.183, 0.0], [0.0, 0.0, 26.0]], "added": ["Cl 0.09 7.41 13.27", "Cl 6.59 4.38 13.24", "Cl 1.59 4.21 13.03", "Cl 6.29 1.48 11.71", "Cl 1.66 1.65 11.17", "Cl 4.29 4.13 10.84", "Cl 1.87 6.33 10.69", "Cl 6.47 6.75 10.49", "Cl 4.46 1.73 8.70", "Cl 7.76 1.69 8.61", "Cl 4.17 6.50 8.59", "Cl 1.95 0.17 8.42"], "others": ["V 8.04 2.92 12.04", "V 8.07 5.64 11.90", "N 8.04 4.04 10.49", "V 1.85 3.92 10.44", "V 6.24 2.99 9.87", "N 2.04 4.04 8.46", "V 0.01 4.09 8.39", "V 4.12 4.06 8.36", "N 0.02 6.11 8.26", "N 6.17 4.20 8.25", "V 1.78 6.04 8.23", "V 6.44 6.01 8.23", "V 2.06 3.95 6.46", "N 6.14 6.20 6.28", "N 2.05 6.12 6.28", "N 0.02 4.08 6.24", "N 4.07 4.10 6.24", "V 6.11 4.06 6.23", "V 0.01 6.21 6.23", "V 4.15 2.00 6.21", "V 8.12 2.00 6.18", "N 2.05 2.06 6.14", "N 6.13 2.04 6.12", "V 2.04 0.11 6.12", "N 4.11 0.02 6.12", "N 8.16 8.18 6.12", "V 4.09 6.24 6.09", "V 6.14 0.07 5.97"]}, "notes_on_the_results": {"doubts": ["In r²SCAN+rVV10 the program warned of: unconfirmed state.", "In RPBE the program warned of: unconfirmed state.", "In rev-vdW-DF2 the program warned of: unconfirmed state.", "Of the starting surface: It's magnetic in r²SCAN+rVV10 (36.8 μB over all atoms) but hardly or not at all in rev-vdW-DF2, so that may be r²SCAN's known excess of magnetism.", "Of the starting surface: In r²SCAN+rVV10 the program warned of: unconfirmed state.", "Of the starting surface: In RPBE the program warned of: unconfirmed state.", "Of the starting surface: In rev-vdW-DF2 the program warned of: unconfirmed state."]}, "run_times": ["r²SCAN+rVV10 relaxation of the starting surface in our DFT code, with other functionals' single points (64 atoms): 5,488 s on 16 vCPUs (AMD EPYC).", "r²SCAN+rVV10 relaxations of a gas in our DFT code, with other functionals' single points, 7 runs (1 to 5 atoms): 56 to 2,792 s each on 8 vCPUs (AMD EPYC, AMD EPYC 9755).", "relaxations with the treatment undone, on the learned potential PET-MAD-S (1.6): 83 s on 32 vCPUs (AMD EPYC 9755).", "r²SCAN+rVV10 relaxations of the surfaces that products leave behind, in our DFT code, with other functionals' single points, 2 runs (63 to 70 atoms): 2,286 to 16,863 s each on 32 vCPUs (AMD EPYC, Intel Xeon Platinum 8375C).", "basin hopping on the learned potentials PET-MAD-XS and PET-MAD-S (1.6), 3 runs (72 atoms): 1,622 to 1,811 s each on 16 vCPUs (AMD EPYC, Intel Xeon).", "random changes to structures, with no calculation, 2 runs: 9 to 10 s each on 4 vCPUs (AMD EPYC).", "relaxations with a learned potential, and not DFT, 5 runs (72 atoms): 1 to 28 s each on one shared H100.", "r²SCAN+rVV10 relaxations of a coverage's candidates in our DFT code, with other functionals' single points (72 atoms): 8,777 s on 32 vCPUs (AMD EPYC).", "a look for atoms to remove, on the learned potential PET-MAD-S (1.6): 57 s on 32 vCPUs (AMD EPYC 9755)."]}